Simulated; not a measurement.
{"formula": "LuPaO4", "space_group": "P4/mmm", "property": "spin–orbit splittings at the band edges", "method": {"name": "r²SCAN with spin–orbit coupling", "program": "dft", "known_error": "In our tests on 11 semiconductors with no atom heavier than tellurium, r²SCAN's split-off energies were typically 5% under the measured ones (in Carrier and Wei, arXiv:cond-mat/0403409), while its gaps are usually too narrow, and its spin splittings have had only one test against measurement (Sakano et al., arXiv:1205.3005)."}, "notes": ["The bands, and so the gap, were made self-consistent with spin–orbit coupling, with no atom moved.", "The crystal has an inversion, which with time reversal keeps every level twofold, so no band's spins are split.", "r²SCAN puts lutetium's filled 4f level too high, so it may form the valence top here or mix into it, where a real crystal's doesn't.", "The remaining notes are on the crystal's structure and ground state.", "Few compounds of Pa have been made, so a missing competing phase is likelier than usual.", "Where empty 5f levels set the gap, that in r²SCAN can be far narrower than a hybrid functional's, and we haven't tested it against measurement.", "With spin–orbit coupling a gap in r²SCAN is usually too narrow, so it needn't be nearer the real one than the gap without."], "caution": "Some of these results are doubtful; see the notes after them.", "values": {"r²SCAN_gap_without_the_coupling_eV": 2.55, "r²SCAN_gap_with_the_coupling_eV": 2.43, "valence_top_at": "M", "conduction_bottom_at": "A", "valence_spin_splitting_meV": 0, "valence_spin_splitting_coefficient_α_eV_Å": 0, "conduction_spin_splitting_meV": 0, "conduction_spin_splitting_coefficient_α_eV_Å": 0}, "structure": {"cell": {"a": 3.768, "c": 5.298}, "sites": [["Lu", "1a", 0, 0, 0], ["Pa", "1d", 0.5, 0.5, 0.5], ["O", "4i", 0, 0.5, 0.2556]], "relaxed_in": "r²SCAN", "starting_structure": "a calculated one from the Materials Project"}, "ground_state": {"method": "r²SCAN", "program": "dft", "energy_above_hull_meV_per_atom": 0, "magnetic_order": "none"}, "notes_on_the_results": {"notes": ["Without the coupling, the conduction edge at A has three levels within 532 meV. With it, the second pair of levels there lies 609 meV higher than the first, and the third 843 meV higher. The closest fit to one threefold level has a split-off energy of 535 meV. That doesn't count as a value, since they may be unrelated f levels of Pa.", "Without the coupling, the valence edge isn't a threefold level that lies clear of the other bands, so it gets no split-off energy."]}, "run_times": {"this_property": ["r²SCAN+SOC single point with band energies (6 atoms, 108 k-points, with a search for the band edges over many further k-points): 6 s on 16 vCPUs (AMD EPYC)."]}}